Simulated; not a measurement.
{"formula": "Zr5Ge3N", "space_group": "P6_3/mcm", "property": "electric field gradients and quadrupole couplings", "method": {"name": "r²SCAN", "program": "dft", "known_error": "In our tests on 74 crystals, 83 quadrupole couplings of various elements lay typically 10% from the measured ones, and within 25% four times in five, though small ones can be far off."}, "notes": ["The gradients are for atoms at rest. Vzz is the tensor's principal value of largest size. A coupling is the size of eQVzz/h, for the isotope's tabulated quadrupole moment Q (Stone, IAEA, INDC(NDS)-0833, 2021). A site's number counts its element's sites in the structure's order."], "caution": "Some of these results are doubtful; see the notes after them.", "values": {"sites": {"Zr1": {"Vzz_1e21_V_per_m2": null}, "Zr2": {"Vzz_1e21_V_per_m2": 3.77, "asymmetry": 0.08, "isotope": "91Zr", "quadrupole_coupling_size_MHz": 16.0, "highest_NQR_line_MHz": 4.8}, "Ge": {"Vzz_1e21_V_per_m2": 9.57, "asymmetry": 0.86, "isotope": "73Ge", "quadrupole_coupling_size_MHz": 45.4, "highest_NQR_line_MHz": 7.09}, "N": {"Vzz_1e21_V_per_m2": -1.17, "asymmetry": 0.0, "Vzz_axis": "along c", "isotope": "14N", "quadrupole_coupling_size_MHz": 0.576, "highest_NQR_line_MHz": 0.432}}}, "structure": {"cell": {"a": 7.997, "c": 5.66}, "sites": [["Zr", "4d", "1/3", "2/3", 0], ["Zr", "6g", 0.2317, 0, 0.25], ["Ge", "6g", 0.596, 0, 0.25], ["N", "2b", 0, 0, 0]], "relaxed_in": "r²SCAN", "starting_structure": "a guess, made by putting other elements into another crystal's structure, and relaxing or resizing it with learned potentials"}, "ground_state": {"method": "r²SCAN", "program": "dft", "energy_above_hull_meV_per_atom": 0, "magnetic_order": "none"}, "notes_on_the_results": {"notes": ["In 10²¹ V/m², Vzz comes out as +0.4 (asymmetry 0.00) at Zr1. That isn't given as a value, since it changes much with the k-points.", "By Löwdin's projections, N's p orbital along the axis of Vzz holds 1.41 electrons, and the two across it 1.39 each on average. These counts move charge from anions to cations, so they compare only between sites with like neighbours, and to about 0.03 electron. In our tests an imbalance of under 0.2 electron followed the gradient poorly.", "At Zr2 and Ge, a coarser mesh of k-points may change the gradient by up to a quarter, or by 0.04 × 10²¹ V/m² where it is small.", "Where the asymmetry is near 1, Vzz's sign and axis say little."]}, "run_times": {"this_property": ["r²SCAN single point with electric field gradients, 2 runs (18 atoms): 11 s (441 k-points) and 14 s (704 k-points) on 16 vCPUs (AMD EPYC).", "r²SCAN single point (18 atoms, 441 k-points): 18 s on 16 vCPUs (AMD EPYC).", "Together these used 11 vCPU-minutes."]}}